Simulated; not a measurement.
{"formula": "SrPd3In2", "space_group": "P6_3/mmc", "property": "electric field gradients and quadrupole couplings", "method": {"name": "r²SCAN", "program": "our DFT code", "known_error": "In our tests on 74 crystals, 83 quadrupole couplings of various elements lay typically 10% from the measured ones, and within 25% four times in five, though small ones can be far off."}, "notes": ["The gradients are for atoms at rest. Vzz is the tensor's principal value of largest size. A coupling is the size of eQVzz/h, for the isotope's tabulated quadrupole moment Q (Stone, IAEA, INDC(NDS)-0833, 2021). A site's number counts its element's sites in the structure's order.", "Spin–orbit coupling is left out, which can move the gradients at and beside In. In our tests it moved some heavy elements' by next to nothing, and Bi's in Bi₂Se₃ by over half."], "caution": "Some of these results are doubtful; see the notes after them.", "values": {"sites": {"Sr": {"Vzz_1e21_V_per_m2": -3.5, "asymmetry": 0.0, "isotope": "87Sr", "quadrupole_coupling_size_MHz": 25.8, "highest_NQR_line_MHz": 4.3}, "Pd1": {"Vzz_1e21_V_per_m2": null}, "Pd2": {"Vzz_1e21_V_per_m2": 3.95, "asymmetry": 0.0, "isotope": "105Pd", "quadrupole_coupling_size_MHz": 63.1, "highest_NQR_line_MHz": 18.9}, "In": {"Vzz_1e21_V_per_m2": 10.1, "asymmetry": 0.0, "Vzz_axis": "along c (towards a neighbouring Pd)", "isotope": "115In", "quadrupole_coupling_size_MHz": 188, "highest_NQR_line_MHz": 31.3}}}, "structure": {"cell": {"a": 4.595, "c": 13.92}, "sites": [["Sr", "2b", 0, 0, 0.25], ["Pd", "2a", 0, 0, 0], ["Pd", "4f", "1/3", "2/3", 0.1151], ["In", "4f", "1/3", "2/3", 0.5799]], "relaxed_in": "r²SCAN", "starting_structure": "a calculated one from the Alexandria database"}, "ground_state": {"method": "r²SCAN", "program": "our DFT code", "energy_above_hull_meV_per_atom": 64, "magnetic_order": "none"}, "notes_on_the_results": {"notes": ["In 10²¹ V/m², Vzz comes out as +1.13 (asymmetry 0.00) at Pd1. That isn't given as a value, since it changes much with the k-points.", "At In, a coarser mesh of k-points changes the gradient by 7%.", "By Löwdin's projections, In's p orbital along the axis of Vzz holds 0.64 electrons, and the two across it 0.74 each on average. These counts move charge from anions to cations, so they compare only between sites with like neighbours, and to about 0.03 electron. In our tests an imbalance of under 0.2 electron followed the gradient poorly.", "The gradient at Pd2 is what is left of large parts that cancel. In our repeats of gradients over 0.3 × 10²¹ V/m² that passed our other checks, our DFT code's and VASP's sizes differed by over a quarter at 3 of 36 sites of Pd and 12 of 55 of Pt.", "At Sr and Pd2, a coarser mesh of k-points may change the gradient by up to a quarter, or by 0.04 × 10²¹ V/m² where it is small.", "The remaining notes are on the crystal's structure and ground state.", "The crystal lies 64 meV per atom above another structure of this formula, one from our own calculations in space group P6mm."]}, "run_times": {"this_property": ["Our DFT code, r²SCAN single point with electric field gradients (12 atoms, 980 k-points): 10 s on 16 vCPUs (Intel Xeon).", "Our DFT code, r²SCAN single point with electric field gradients (12 atoms, 484 k-points): 48 s on 4 vCPUs (Intel Xeon).", "Our DFT code, r²SCAN single point (12 atoms, 484 k-points): 48 s on 4 vCPUs (Intel Xeon).", "Together these used 9.1 vCPU-minutes."]}}